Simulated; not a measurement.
{"formula": "HfZnGa", "space_group": "P-6m2", "property": "plasma frequency and Fermi velocity", "method": {"name": "r²SCAN", "program": "The DFT code and BoltzTraP2 26.3.1", "known_error": "In our tests on 28 metals, its plasma frequencies missed the measured ones by 13% in the median and were mostly too high, most of all in the magnets Fe and FeSn, at 1.7 and 2.6 times the measured."}, "notes": ["BoltzTraP2 interpolated the bands from 330 irreducible k-points. The sums over the Fermi surface are at 300 K, without spin–orbit coupling. The plasma frequency is Drude's, unscreened. All electrons are taken to have one mean free path λ, which isn't calculated. Correlations that make electrons heavier are left out."], "values": {"plasma_frequency_eV": 4.38, "rms_fermi_velocity_1e5_m_per_s": 6.01, "resistivity_times_mean_free_path_1e-16_ohm_m2": 16.6, "lowest_plasma_frequency_eV": 3.46, "highest_plasma_frequency_eV": 5.8, "resistivity_times_mean_free_path_along_best_axis_1e-16_ohm_m2": 10.5, "resistivity_times_mean_free_path_along_worst_axis_1e-16_ohm_m2": 23.4}, "structure": {"cell": {"a": 4.253, "c": 3.173}, "sites": [["Hf", "1a", 0, 0, 0], ["Zn", "1d", "1/3", "2/3", 0.5], ["Ga", "1f", "2/3", "1/3", 0.5]], "relaxed_in": "r²SCAN", "starting_structure": "a calculated one from the Alexandria database"}, "ground_state": {"method": "r²SCAN", "program": "dft", "energy_above_hull_meV_per_atom": 22, "magnetic_order": "none"}, "notes_on_the_results": {"notes": ["The plasma frequency is 3.46 eV in the ab plane and 5.80 along c, with a root mean square of 4.38. On their own k-mesh, these sums have 0.34 states per eV and atom at the Fermi level.", "The resistivity times λ is 23.4 × 10⁻¹⁶ Ω m² in the ab plane and 10.5 along c, with a harmonic mean of 16.6."]}, "run_times": {"this_property": ["r²SCAN single point with band energies, 3 runs (3 atoms, 972 k-points): from 6 s (bands at 128 k-points) to 8 s (bands at 320 k-points) on 4 vCPUs (AMD EPYC), summing to 21 s.", "BoltzTraP2, band interpolation and Boltzmann transport, 2 runs (3 atoms, 4 bands): 9 s (128 irreducible k-points) and 11 s (330 irreducible k-points) on 4 vCPUs (AMD EPYC).", "Together these used 2.7 vCPU-minutes."]}}